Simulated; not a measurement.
{"step": "Si2H6* + Cl* → SiH3SiH2* + HCl*", "covered_by": "Cl*, 6 in the cell, or 5.7 a nm²", "face": "δ-Ni₂Si(100)", "about": "Part of a network of reactions for the thermal atomic layer deposition of Ni2Si on itself. The slab was cut from the crystal at rev-vdW-DF2's lattice (a = 5.016, b = 3.715, c = 7.040 Å), and is 6.9 Å thick, with its lowest 44% of atoms held and Ni outermost. In rev-vdW-DF2 it had the lowest surface energy, by only 1 to 3%, of 57 endings of 9 low-index faces that aren't polar, each in its smallest cell, at chemical potentials midway between those of the film's equilibria with its two neighbouring solids. In rev-vdW-DF2's tests of this slab with Cl, CO and an adatom, a finer k-mesh than the energies' moved an energy of adsorption by up to 0.007 eV (0.5%), a wider cell (where the site was the same) by 0.009 eV (0.7%), and more held layers by 0.07 eV (5.0%), where the percentages are of those energies' mean size. The film is taken to be this form of the crystal, though it may grow in another, or be amorphous.", "method": "Plane-wave PAW DFT in our DFT code. rev-vdW-DF2 made the structures and vibrations, from starts that learned potentials proposed, and r²SCAN+rVV10, optB88-vdW and RPBE are single points on those structures. optB88-vdW is close kin to rev-vdW-DF2, so their agreement shows little. RPBE has no dispersion, so it binds large fragments too weakly, to the slab and to each other. A star marks what is adsorbed. Energies are electronic, with no zero-point energy unless they say so. PET-MAD ran with D3 dispersion. The slab is Ni48Si24, with its lowest 32 atoms held, in a cell of 1.05 nm² by 25 Å, with a dipole correction. Its k-mesh is 2×2 shifted for structures and 3×3 for energies, which are extrapolated from a Gaussian smearing of 0.2 eV. Each energy had a search for lower electronic states. rev-vdW-DF2's also tested for a magnet, and the other methods have spin only where it found one. In a bond or a structure the slab's atoms are marked (s) and the layer's (l), and z is from the slab's highest atom under the layer alone. Atoms count as bonded within 1.22 times the sum of their covalent radii plus 0.1 Å, and hollows of different stacking aren't told apart. Wavenumbers are with the slab held still, so by the reduced mass the stretch of a bond to one of its atoms is too low, by up to about half where that atom is much the lighter. The layer is held still too, so the stretch of a heavy atom's bond to one of its light atoms can be several times too low. The layer's copies are spectators, and whatever the equation names is added to them. Every structure has that same count, which stay whole on the slab but are arranged anew, and its energy is taken against the layer alone, as its own search arranged it, which needn't be the lowest way. What is added can squeeze the spectators into the rest of a small cell, which can cost more than on a wide face at this coverage. Only a metal atom that is added, bare or in a complex, may bond to spectators, and not if one of its ligands is their like. Any other bond to one counts as another species, and so as another step. Whether such a layer would form, or last at a process's temperature, isn't tested here. Each reactant and product is at its lowest found, in a cell of its own with the whole layer. But Si2H6* was sought by landing the free molecule, so a lower form may lie behind a barrier. A path may pass through such a form, and the values still count from the given one.", "the_layer_alone_in_rev-vdW-DF2": {"copies_by_their_bonds": {"Cl to 2 Ni": 4, "Cl to 1 Ni and 1 Si": 2}}, "search": "The learned potential PET-MAD began 18 scans and 40 guesses with the bonds half made, tried tops in 112 further arrangements of the spectators, and refined the lowest. DFT tried 2 of its lowest paths, and a lower one may exist. Moves between sites, of the spectators too, are taken to be faster than the step.", "known_errors": ["Against 15 barriers of small molecules on Ru, Rh, Ir and NiAl, derived from measurements (three are those of functionals that match molecular beams, one of them RPBE), the mean absolute error was 0.41 eV (46% of the mean size) in rev-vdW-DF2, 0.50 (55%) in r²SCAN+rVV10, 0.35 (39%) in optB88-vdW and 0.16 (18%) in RPBE. On average rev-vdW-DF2 put the 7 from the gas 0.56 eV (77%) too low, the 5 splittings on the surface 0.29 eV (31%) too low and the 3 recombinations 0.28 eV (22%) too high. In rev-vdW-DF2, 29 differences between them of over 0.2 eV (0.87 on average) were 58% off, and 86% had the right sign. So rev-vdW-DF2 missed our pass mark (0.2 eV and 25%, with differences under 50% off and 85% right in sign). RPBE met it. Trends between faces are barely tested. No measured case had a halogen, a precursor or a large ligand, or was on Mo or a silicide.", "That check is of clean faces. Among spectators only two values were checked, water's binding among O on Ru and CO's barrier to burning among O on Rh (with 0.44 of a layer, against the measured 0.5), and the mean absolute error was 0.18 eV (20% of the mean size) in rev-vdW-DF2, 0.33 (37%) in r²SCAN+rVV10, 0.18 (21%) in optB88-vdW and 0.27 (30%) in RPBE. These are too few for a pass.", "A lower arrangement may exist. A fragment that is no step's reactant has seldom had such a start.", "Of 161 random states and tops on covered faces, a search twice as long from another seed found one lower by over 0.1 eV for 29 (18%), by 1.12 eV at most, and only a higher one for 25. It found one for 1 of the 2 that had none.", "In 14 random cases with no spin in the narrower cells, VASP's r²SCAN+rVV10 gave the saddles' heights over their two ends within 0.008 eV of this program's on average (1.0% of their mean size), and 0.04 eV at worst."], "outcome": "The top is a saddle that was converged on DFT's forces, with a negative curvature along its mode. DFT relaxations from its two sides gave the structures before and after it. Those could stop at 0.05 eV/Å, so either may be a shelf and no true minimum.", "top_above_the_reactants_eV": {"covered": {"rev-vdW-DF2": 1.49, "r²SCAN+rVV10": 1.75, "optB88-vdW": 1.49, "RPBE": 1.54, "range": "0.26 eV, 17% of their mean size (0.26 eV without RPBE)"}, "clean": {"rev-vdW-DF2": 1.28, "r²SCAN+rVV10": 1.45, "optB88-vdW": 1.29, "RPBE": 1.32}}, "top_above_the_products_eV": {"covered": {"rev-vdW-DF2": 1.55, "r²SCAN+rVV10": 1.89, "optB88-vdW": 1.38, "RPBE": 1.17, "range": "0.72 eV, 48% of their mean size (0.51 eV without RPBE)"}}, "rise_of_the_top_from_the_clean_face_eV": {"rev-vdW-DF2": 2.03, "r²SCAN+rVV10": 2.21, "optB88-vdW": 1.79, "RPBE": 2.25, "range": "0.46 eV, 22% of their mean size (0.42 eV without RPBE)", "signs": "agree"}, "rates": {"about": "By transition-state theory, at kT/h over the highest in free energy of the top and the two sides, with no tunnelling, diffusion or count of equivalent paths. Where two fragments meet, a constant is per site, and is to be multiplied by both coverages. The adsorbate's atoms vibrate harmonically on a rigid slab, with imaginary modes and those under 50 cm⁻¹ raised to that, which understates the entropy of what is loosely bound. They leave out the layer's own vibrations and the entropy of its arrangements.", "°C": [200, 300, 400], "forward": {"rev-vdW-DF2_zero_point_change_to_the_top_eV": -0.1, "rev-vdW-DF2_prefactor_over_the_top_at_300_°C_per_s": "1.5e+13", "log10_rate_constant_per_s": {"rev-vdW-DF2": [-1.7, 0.9, 2.8], "r²SCAN+rVV10": [-4.4, -1.3, 0.9], "optB88-vdW": [-1.7, 1.0, 2.9], "RPBE": [-2.2, 0.6, 2.5], "range": [2.7, 2.3, 2.0], "range_without_RPBE": [2.7, 2.3, 2.0]}}, "backward": {"rev-vdW-DF2_zero_point_change_to_the_top_eV": -0.1, "rev-vdW-DF2_prefactor_over_the_top_at_300_°C_per_s": "8.8e+13", "log10_rate_constant_per_s": {"rev-vdW-DF2": [-1.6, 1.2, 3.2], "r²SCAN+rVV10": [-5.2, -1.8, 0.6], "optB88-vdW": [0.3, 2.7, 4.5], "RPBE": [2.4, 4.5, 6.0], "range": [7.6, 6.3, 5.4], "range_without_RPBE": [5.5, 4.5, 3.9]}}}, "in_rev-vdW-DF2": {"apart": {"Si2H6*": "Si to 2 Ni; H to 1 Ni (×2)", "Cl*": "Cl to 2 Ni", "HCl*": "Cl to 1 Ni", "SiH3SiH2*": "Si to 3 Ni and 1 Si; H to 1 Ni (×2); Si to 2 Ni"}, "along_the_path": {"before": {"eV_against_the_top_on_the_structures_mesh": -0.88, "parting_Si5–H7_Å": 1.64, "forming_H7–Cl9_Å": 2.68, "bonded": "Si to 2 Ni; H to 1 Ni (×2); Cl to 1 Ni and 1 Si"}, "top": {"eV_against_the_top_on_the_structures_mesh": 0.0, "parting_Si5–H7_Å": 2.05, "forming_H7–Cl9_Å": 1.56, "bonded": "Si to 2 Ni; H to 1 Ni (×2)"}, "after": {"eV_against_the_top_on_the_structures_mesh": -0.27, "parting_Si5–H7_Å": 2.85, "forming_H7–Cl9_Å": 1.32, "bonded": "Si to 2 Ni; H to 1 Ni"}}, "at_the_top": {"bonds_to_the_slab_Å": {"Si5–Ni(s)": [2.28, 2.43], "H6–Ni(s)": [1.63], "H7–Ni(s)": [1.71]}, "own_bonds_Å": {"Si1–H2": 1.5, "Si1–H3": 1.49, "Si1–H4": 1.49, "Si1–Si5": 2.37, "Si5–H6": 1.62, "Si5–H8": 1.49, "H7–Cl9": 1.56}, "bader_charge_e": 0.02, "bader_charges_e": {"Si1": 2.08, "H2": -0.64, "H3": -0.63, "H4": -0.63, "Si5": 1.21, "H6": -0.5, "H7": 0.11, "H8": -0.61, "Cl9": -0.37}, "work_function_eV": {"the_layer_alone": 5.86, "with_it": 5.6}, "wavenumbers_cm-1": "415i 53 64 80 111 125 168 214 243 291 377 429 452 490 505 689 737 828 902 918 941 1258 1517 2138 2145 2165 2197", "to_the_nearest_spectators_Å": ["H8–Cl(l) 2.64", "H6–Cl(l) 2.65", "Cl9–Cl(l) 3.23"], "structure_Å": "Si1 0.00 0.00 3.55; H2 0.47 -0.95 4.61; H3 -1.48 -0.10 3.43; H4 0.43 1.38 3.90; Si5 1.14 -0.76 1.62; H6 1.68 0.63 0.97; H7 -0.29 -2.23 1.47; H8 2.38 -1.42 2.13; Cl9 -1.36 -3.26 1.95; Ni(s) 1.73 0.11 -0.57; Ni(s) 0.05 -1.73 -0.13; Cl(l) 4.18 -3.23 1.47; Cl(l) 3.78 2.17 1.43; Cl(l) -3.50 -5.62 1.45"}}, "doubts": ["Some of these results are doubtful; see the notes after them."], "notes_on_the_results": {"doubts": ["On PET-MAD 9 of 56 starts of Si2H6* broke up, so it may split where it reaches the slab, as most of those starts put it in a ready hole in the layer. Its state is only the lowest that stayed whole.", "On PET-MAD 20 of 40 starts of Si2H6* on the clean face broke up, so it may split as it lands. Its state is only the lowest that stayed whole.", "In rev-vdW-DF2 2 of 5 starts of HCl* didn't stay as they were. The lowest of those bonded to a spectator, or changed or pushed off one, 0.16 eV above the given state."]}, "run_times": ["a search for a fragment's layers with the learned potential PET-MAD (86 atoms): 2,637 s on 16 vCPUs (AMD EPYC).", "anneals by molecular dynamics, and relaxations with a learned potential, and not DFT (78 atoms): 63 s on one shared H100.", "relaxations with a learned potential, and not DFT (78 atoms): 1 s on one shared H100.", "rev-vdW-DF2 relaxation of a slab in our DFT code, 4 runs (78 atoms): 54 to 76 s each on 16 vCPUs (AMD EPYC).", "rev-vdW-DF2 single point on a slab in our DFT code, with a search for lower electronic states, 4 runs (78 to 87 atoms): 24 to 285 s each on 16 vCPUs (AMD EPYC).", "a search for a fragment's poses with the learned potential PET-MAD (80 atoms): 359 s on 16 vCPUs (AMD EPYC).", "a search for a step's saddles with the learned potential PET-MAD, 2 runs (81 to 87 atoms): 1,615 to 2,807 s each on 16 vCPUs (AMD EPYC, Intel Xeon).", "a search for a fragment's poses among spectators with the learned potential PET-MAD (86 atoms): 772 s on 16 vCPUs (Intel Xeon).", "rev-vdW-DF2 search for a saddle and its ends in our DFT code, with the learned potential PET-MAD choosing the steps (87 atoms): 1,757 s on 16 vCPUs (Intel Xeon).", "r²SCAN+rVV10 single point on a slab in our DFT code, with a search for lower electronic states, 2 runs (78 to 87 atoms): 133 to 248 s each on 16 vCPUs (AMD EPYC, Intel Xeon).", "optB88-vdW single point on a slab in our DFT code, with a search for lower electronic states, 2 runs (78 to 87 atoms): 68 to 81 s each on 16 vCPUs (AMD EPYC, Intel Xeon).", "RPBE single point on a slab in our DFT code, with a search for lower electronic states, 2 runs (78 to 87 atoms): 35 to 58 s each on 16 vCPUs (AMD EPYC, Intel Xeon).", "rev-vdW-DF2 force constants of an adsorbate by finite differences in our DFT code, 2 runs (87 atoms): 804 to 951 s each on 16 vCPUs (Intel Xeon)."]}